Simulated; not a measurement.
{"formula": "CsBeI3", "space_group": "C2/m", "property": "refractive index and optical absorption", "method": {"name": "r²SCAN+rVV10 by independent particles, moved to HSE06's gap, without excitons, local fields, phonons or spin–orbit coupling", "program": "dft", "known_error": "In our tests on 54 crystals with direct gaps over 1.2 eV, it missed the refractive index measured below the gap by 3% on average, while Abbe numbers were about a quarter too high, and absorption near the edge was often only half the measured."}, "notes": ["If p, d or f levels of I form a band edge, spin–orbit coupling mixes them, which can brighten a weak or forbidden transition, though not one that parity forbids, and can shrink the spread between polarisations.", "The onsets rest on HSE06's gap, which is too narrow in such halides, and leave out excitons, which lower a real edge and so take back part of that error. In our tests on five, that gap lay from 1.5 eV under the measured edge of absorption to 0.3 above it.", "The remaining notes are on the crystal's structure and ground state.", "The gap of a halide in r²SCAN+rVV10 is typically 25 to 35% too narrow, by our tests.", "With spin–orbit coupling a gap in r²SCAN+rVV10 is usually too narrow, so it needn't be nearer the real one than the gap without."], "caution": "Some of these results are doubtful; see the notes after them.", "structure": {"cell": {"a": 12.419, "b": 10.343, "c": 6.156, "beta": 92.19}, "sites": [["Cs", "4i", 0.1691, 0, 0.74], ["Be", "4g", 0, 0.3463, 0], ["I", "4i", 0.3952, 0, 0.213], ["I", "8j", 0.114, 0.2189, 0.2344]], "relaxed_in": "r²SCAN+rVV10", "starting_structure": "a guess, made by putting other elements into another crystal's structure, and relaxing or resizing it with learned potentials"}, "values": {"refractive_index_at_long_wavelengths": 1.9, "electronic_permittivity": 3.63, "refractive_index_at_589_nm": 1.95, "refractive_index_at_589_nm_by_polarisation": {"at 43° from a": 1.93, "at 46° from c": 1.96, "along b": 1.97}, "birefringence_at_long_wavelengths": 0.035, "birefringence_at_589_nm": 0.039, "abbe_number": 27, "onset_of_direct_absorption_at_1_per_μm_eV": 5.35, "onset_above_band_gap_eV": 0.23, "onset_of_direct_absorption_at_10_per_μm_eV": 5.51, "direct_absorption_at_589_nm_per_μm": 0, "efficiency_of_an_ideal_solar_cell_0.5_μm_thick_by_direct_absorption_percent": 0.0}, "ground_state": {"method": "r²SCAN+rVV10", "program": "dft", "energy_above_hull_meV_per_atom": 0, "magnetic_order": "none"}, "notes_on_the_results": {"notes": ["Every transition is moved up by 0.53 eV, which makes the least direct gap 5.11 eV, as in HSE06. That is also its band gap.", "The transition across r²SCAN+rVV10's least direct gap, at Γ, is forbidden or nearly so: its Kane energy 2|p|²/m is under 0.01 eV. The first transition at that point whose mean Kane energy is 1 eV or more lies 0.13 eV higher.", "Some polarisation reaches 1 per μm at 5.31 eV, and at 5.40 eV all of them do, a spread of 0.09 eV. The first polarisation lies at 16° from a and the last at 13° from c, 85° apart.", "Up to 12 eV, the mean ε₂, smoothed by 0.1 eV, has a peak of 8.0 at 7.9 eV.", "Spin–orbit coupling, which is left out, narrows the least direct gap by 0.27 eV, and may move the onsets by as much."]}, "run_times": {"this_property": ["HSE06 single point with band energies (10 atoms, 16 k-points, bands at 1 k-point): 15 s on 16 vCPUs (Intel Xeon).", "r²SCAN+rVV10 single point with independent-particle optics (10 atoms, 48 k-points, 12-point k-mesh for the optics, 129 bands, k·p interpolation between the k-points): 32 s on 4 vCPUs (AMD EPYC).", "r²SCAN+rVV10 single point with independent-particle optics (10 atoms, 48 k-points, 1 k-point for the optics, 35 empty bands): 18 s on 4 vCPUs (AMD EPYC).", "Together these used 7.3 vCPU-minutes."]}}